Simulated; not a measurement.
{"formula": "Sr2Ca3Ge4", "space_group": "P2_1/c", "property": "relaxed structure and formation energy", "method": {"name": "r²SCAN", "program": "dft", "known_error": "On alloys and other crystals with few anions or none in our tests, it missed measured formation enthalpies by 0.05 eV per atom and volumes by 1.5% on average. Its competing phases and elements may have used any of our builds. Put on one zero, their energies agreed within 0.13 meV per atom in nine of ten, but about one magnetic run in fifty ended in another state."}, "notes": ["A learned potential took the relaxation's first steps, and DFT finished it. No distortion of lower symmetry was looked for, except any that an order of spins or orbitals brings, so the crystal may be unstable against one.", "The hull is built from a list of measured and predicted phases of these elements, in the same method. Most of those were relaxed by a learned potential and then loosely by DFT, which in a few left the potential's cell as it was.", "The states at the Fermi level are averaged over about 0.1 eV.", "A label such as Ca1 counts that element's sites, in the structure's order.", "The formation energy is relative to fcc Sr (ferromagnetic in r²SCAN, unlike the real metal; the moments lower that metal by about 8 meV per Sr atom), fcc Ca and diamond Ge.", "Our list of phases has no other structure of this formula, so none was compared."], "caution": "Some of these results are doubtful; see the notes after them.", "structure": {"cell": {"a": 8.241, "b": 8.087, "c": 7.802, "beta": 105.58}, "sites": [["Sr", "4e", 0.3009, 0.1759, 0.4159], ["Ca", "2a", 0, 0, 0], ["Ca", "4e", 0.2552, 0.6796, 0.2497], ["Ge", "4e", 0.003, 0.612, 0.888], ["Ge", "4e", 0.4251, 0.5278, 0.6181]], "relaxed_in": "r²SCAN", "before_relaxation": {"source": "a calculated one from the Alexandria database", "space_group": "P2_1/c", "cell": {"a": 8.264, "b": 8.137, "c": 7.837, "beta": 105.77}, "sites": [["Sr", "4e", 0.3019, 0.1754, 0.4174], ["Ca", "2a", 0, 0, 0], ["Ca", "4e", 0.255, 0.6801, 0.2499], ["Ge", "4e", 0.0023, 0.6128, 0.8865], ["Ge", "4e", 0.4251, 0.5279, 0.6199]]}}, "values": {"formation_energy_eV_per_atom": -0.719, "energy_above_hull_meV_per_atom": 20, "cohesive_energy_eV_per_atom": 3.54, "band_gap_eV": 0.0, "states_at_fermi_level_per_eV_per_atom": 0.82, "unenhanced_sommerfeld_coefficient_mJ_per_K2_per_mol_of_atoms": 1.93, "density_g_per_cm3": 3.89, "volume_Å3_per_atom": 27.82, "magnetic_order": "ferromagnetic", "kind_of_order_is_decided_in_this_method": false, "net_moment_μB_per_formula_unit": 0.51, "dimensions_of_bonding": 3, "is_polar": false, "nearest_neighbours_Å": {"Ge–Ge": 2.52, "Ca–Ge": 3.06, "Sr–Ge": 3.23}, "neighbours": {"Sr": "7 Ge (6 at 3.23 to 3.41 and 1 at 3.92 Å) and 4 Ca at 3.78 to 4.05 Å", "Ca1": "6 Ge (2 at 3.15, 2 at 3.26 and 2 at 3.38 Å), 4 Ca (2 at 3.54 and 2 at 3.57 Å) and 4 Sr (2 at 3.78 and 2 at 3.79 Å)", "Ca2": "6 Ge at 3.06 to 3.16 Å, 2 Ca at 3.54 and 3.57 Å and 2 Sr at 3.96 and 4.05 Å", "Ge1": "1 Ge at 2.53 Å, 5 Ca at 3.07 to 3.26 Å and 3 Sr (1 at 3.31, 1 at 3.35 and 1 at 3.41 Å)", "Ge2": "1 Ge at 2.52 Å, 4 Ca (2 at 3.06, 1 at 3.09 and 1 at 3.38 Å) and 4 Sr (3 at 3.23 to 3.35 and 1 at 3.92 Å)"}, "lowest_mixture_of_other_formulas": [{"formula": "CaGe", "space_group": "Cmcm", "share_of_atoms": 0.444, "formation_energy_eV_per_atom": -0.757, "structure_is_from": "the Materials Project"}, {"formula": "SrCaGe", "space_group": "Pnma", "share_of_atoms": 0.333, "formation_energy_eV_per_atom": -0.728, "structure_is_from": "the Materials Project"}, {"formula": "SrGe", "space_group": "Cmcm", "share_of_atoms": 0.222, "formation_energy_eV_per_atom": -0.721, "structure_is_from": "the Materials Project"}], "energy_above_that_mixture_meV_per_atom": 20}, "notes_on_the_results": {"notes": ["The relaxed crystal is itself among the listed phases, one from Alexandria.", "The magnetic order is undecided, since a rougher run with opposed spins, which are slight within the atomic spheres, ended near or below parallel spins and wasn't followed up. DFT often gives a metal weak moments that the real one lacks, so this one's may not be real."]}, "run_times": {"relaxation_and_ground_state": ["The learned potential PET-MAD, first guess at the structure, which DFT may not use (18 atoms): 13 s on 4 vCPUs (AMD EPYC).", "r²SCAN single point (18 atoms, 3×3×3 k-mesh, spin-polarised): 50 s on 4 vCPUs (AMD EPYC).", "r²SCAN single point, 8 runs: from 10 s (18 atoms, 72 k-points, light settings) to 85 s (18 atoms, 180 k-points, spin-polarised) on 16 vCPUs (AMD EPYC), summing to 4.2 min.", "r²SCAN relaxation (18 atoms, 90 k-points, spin-polarised, 5 steps): 83 s on 16 vCPUs (AMD EPYC).", "r²SCAN single point with band energies (18 atoms, 180 k-points, bands at 154 k-points, spin-polarised): 1.7 min on 16 vCPUs (AMD EPYC).", "Together these used 2.0 vCPU-hours."]}}